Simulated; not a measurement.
{"step": "CO* → C* + O*", "covered_by": "O*, 20 in the cell, or 14.8 a nm²", "face": "Ru(10-15)", "about": "Part of a network of reactions for the thermal atomic layer deposition of Ru on itself. The slab was cut from the crystal at rev-vdW-DF2's lattice (a = 2.711, c = 4.276 Å), and is 7.2 Å thick, with its lowest 50% of atoms held. It has narrow (0001) terraces, between steps of both close-packed sorts. In rev-vdW-DF2's tests of this slab with Cl, CO and an adatom, a finer k-mesh than the energies' moved an energy of adsorption by up to 0.01 eV (0.6%), a wider cell (where the site was the same) by 0.01 eV (0.6%), and more held layers by 0.13 eV (7.0%), where the percentages are of those energies' mean size.", "method": "Plane-wave PAW DFT in our DFT code. rev-vdW-DF2 made the structures and vibrations, from starts that learned potentials proposed, and r²SCAN+rVV10, optB88-vdW and RPBE are single points on those structures. optB88-vdW is close kin to rev-vdW-DF2, so their agreement shows little. RPBE has no dispersion, so it binds large fragments too weakly, to the slab and to each other. A star marks what is adsorbed. Energies are electronic, with no zero-point energy unless they say so. PET-MAD ran with D3 dispersion. The slab is Ru80, with its lowest 40 atoms held, in a cell of 1.35 nm² by 22.5 Å, with a dipole correction. Its k-mesh is 2×2 shifted for structures and 3×3 for energies, which are extrapolated from a Gaussian smearing of 0.2 eV. Each energy had a search for lower electronic states. rev-vdW-DF2's also tested for a magnet, and the other methods have spin only where it found one. In a bond or a structure the slab's atoms are marked (s) and the layer's (l), and z is from the slab's highest atom under the layer alone. Atoms count as bonded within 1.22 times the sum of their covalent radii plus 0.1 Å, and hollows of different stacking aren't told apart. Wavenumbers are with the slab held still, so by the reduced mass the stretch of a bond to one of its atoms is too low, by up to about half where that atom is much the lighter. The layer is held still too, so the stretch of a heavy atom's bond to one of its light atoms can be several times too low. The layer's copies are spectators, and whatever the equation names is added to them. Every structure has that same count, which stay whole on the slab but are arranged anew, and its energy is taken against the layer alone, as its own search arranged it, which needn't be the lowest way. What is added can squeeze the spectators into the rest of a small cell, which can cost more than on a wide face at this coverage. Only a metal atom that is added, bare or in a complex, may bond to spectators, and not if one of its ligands is their like. Any other bond to one counts as another species, and so as another step. Whether such a layer would form, or last at a process's temperature, isn't tested here. Each reactant and product is at its lowest found, in a cell of its own with the whole layer.", "the_layer_alone_in_rev-vdW-DF2": {"copies_by_their_bonds": {"O to 3 Ru": 14, "O to 2 Ru": 6}}, "search": "The learned potential PET-MAD began 18 scans and 40 guesses with the bonds half made, tried tops in 64 further arrangements of the spectators, and refined the lowest. DFT tried 1 of its lowest paths, and a lower one may exist. Moves between sites, of the spectators too, are taken to be faster than the step.", "known_errors": ["Against 15 barriers of small molecules on Ru, Rh, Ir and NiAl, derived from measurements (three are those of functionals that match molecular beams, one of them RPBE), the mean absolute error was 0.41 eV (46% of the mean size) in rev-vdW-DF2, 0.50 (55%) in r²SCAN+rVV10, 0.35 (39%) in optB88-vdW and 0.16 (18%) in RPBE. On average rev-vdW-DF2 put the 7 from the gas 0.56 eV (77%) too low, the 5 splittings on the surface 0.29 eV (31%) too low and the 3 recombinations 0.28 eV (22%) too high. In rev-vdW-DF2, 29 differences between them of over 0.2 eV (0.87 on average) were 58% off, and 86% had the right sign. So rev-vdW-DF2 missed our pass mark (0.2 eV and 25%, with differences under 50% off and 85% right in sign). RPBE met it. Trends between faces are barely tested. No measured case had a halogen, a precursor or a large ligand, or was on Mo or a silicide.", "That check is of clean faces. Among spectators only two values were checked, water's binding among O on Ru and CO's barrier to burning among O on Rh (with 0.44 of a layer, against the measured 0.5), and the mean absolute error was 0.18 eV (20% of the mean size) in rev-vdW-DF2, 0.33 (37%) in r²SCAN+rVV10, 0.18 (21%) in optB88-vdW and 0.27 (30%) in RPBE. These are too few for a pass.", "A lower arrangement may exist. A fragment that is no step's reactant has seldom had such a start.", "Of 161 random states and tops on covered faces, a search twice as long from another seed found one lower by over 0.1 eV for 29 (18%), by 1.12 eV at most, and only a higher one for 25. It found one for 1 of the 2 that had none.", "In 14 random cases with no spin in the narrower cells, VASP's r²SCAN+rVV10 gave the saddles' heights over their two ends within 0.008 eV of this program's on average (1.0% of their mean size), and 0.04 eV at worst."], "outcome": "The top is a saddle that was converged on DFT's forces, with a negative curvature along its mode. DFT relaxations from its two sides gave the structures before and after it. Those could stop at 0.05 eV/Å, so either may be a shelf and no true minimum.", "top_above_the_reactants_eV": {"covered": {"rev-vdW-DF2": 3.32, "r²SCAN+rVV10": 3.49, "optB88-vdW": 3.18, "RPBE": 3.49, "range": "0.31 eV, 9% of their mean size (0.31 eV without RPBE)"}, "clean": {"rev-vdW-DF2": 0.89, "r²SCAN+rVV10": 0.94, "optB88-vdW": 0.9, "RPBE": 0.93}}, "top_above_the_free_molecule_eV": {"covered": {"rev-vdW-DF2": 2.09, "r²SCAN+rVV10": 2.01, "optB88-vdW": 1.97, "RPBE": 2.9, "range": "0.93 eV, 41% of their mean size (0.12 eV without RPBE)", "signs": "agree"}, "clean": {"rev-vdW-DF2": -1.28, "r²SCAN+rVV10": -1.46, "optB88-vdW": -1.13, "RPBE": -0.49}}, "top_above_the_products_eV": {"covered": {"rev-vdW-DF2": 0.79, "r²SCAN+rVV10": 0.91, "optB88-vdW": 0.78, "RPBE": 0.47, "range": "0.44 eV, 60% of their mean size (0.13 eV without RPBE)"}, "clean": {"rev-vdW-DF2": 1.22, "r²SCAN+rVV10": 1.34, "optB88-vdW": 1.19, "RPBE": 1.28}}, "reaction_energy_eV": {"covered": {"rev-vdW-DF2": 2.53, "r²SCAN+rVV10": 2.58, "optB88-vdW": 2.39, "RPBE": 3.01, "range": "0.62 eV, 24% of their mean size (0.19 eV without RPBE)", "signs": "agree"}, "clean": {"rev-vdW-DF2": -0.33, "r²SCAN+rVV10": -0.4, "optB88-vdW": -0.28, "RPBE": -0.35}}, "rise_of_the_top_from_the_clean_face_eV": {"rev-vdW-DF2": 3.37, "r²SCAN+rVV10": 3.47, "optB88-vdW": 3.1, "RPBE": 3.39, "range": "0.37 eV, 11% of their mean size (0.37 eV without RPBE)", "signs": "agree"}, "rates": {"about": "By transition-state theory, at kT/h over the highest in free energy of the top and the two sides, with no tunnelling, diffusion or count of equivalent paths. Where two fragments meet, a constant is per site, and is to be multiplied by both coverages. The adsorbate's atoms vibrate harmonically on a rigid slab, with imaginary modes and those under 50 cm⁻¹ raised to that, which understates the entropy of what is loosely bound. They leave out the layer's own vibrations and the entropy of its arrangements.", "°C": [200, 300, 400], "forward": {"rev-vdW-DF2_zero_point_change_to_the_top_eV": -0.07, "rev-vdW-DF2_prefactor_over_the_top_at_300_°C_per_s": "7.8e+11", "log10_rate_constant_per_s": {"rev-vdW-DF2": [-22.7, -16.7, -12.4], "r²SCAN+rVV10": [-24.5, -18.2, -13.7], "optB88-vdW": [-21.2, -15.4, -11.4], "RPBE": [-24.5, -18.2, -13.7], "range": [3.3, 2.8, 2.3], "range_without_RPBE": [3.3, 2.8, 2.3]}}, "backward": {"rev-vdW-DF2_zero_point_change_to_the_top_eV": -0.02, "rev-vdW-DF2_prefactor_over_the_top_at_300_°C_per_s": "5.8e+12", "log10_rate_constant_per_s": {"rev-vdW-DF2": [4.6, 6.0, 7.1], "r²SCAN+rVV10": [3.3, 5.0, 6.1], "optB88-vdW": [4.6, 6.1, 7.1], "RPBE": [8.0, 8.8, 9.4], "range": [4.7, 3.8, 3.3], "range_without_RPBE": [1.3, 1.1, 1.0]}}, "from_the_gas": {"about": "Of an ideal gas that is trapped at every collision, and then either leaves or takes this step, on 15 sites a nm². It assumes a free way to where the path begins, which may be a ready hole in the layer, so the real chance may be orders of magnitude lower.", "collisions_per_site_and_s_at_10_Pa": [15000.0, 14000.0, 13000.0], "log10_chance_per_collision_if_the_way_in_is_free": {"rev-vdW-DF2": [-26.5, -22.6, -19.8], "r²SCAN+rVV10": [-25.6, -21.8, -19.1], "optB88-vdW": [-25.2, -21.5, -18.8], "RPBE": [-35.1, -29.7, -25.8], "range": [9.9, 8.2, 7.0], "range_without_RPBE": [1.3, 1.1, 1.0]}}}, "in_rev-vdW-DF2": {"apart": {"CO*": "C to 1 Ru", "C*": "C to 5 Ru", "O*": "O to 2 Ru"}, "along_the_path": {"before": {"eV_against_the_top_on_the_structures_mesh": -1.82, "parting_C1–O2_Å": 1.28, "bonded": "C to 3 Ru; O to 2 Ru"}, "top": {"eV_against_the_top_on_the_structures_mesh": 0.0, "parting_C1–O2_Å": 1.97, "bonded": "C to 4 Ru; O to 2 Ru"}, "after": {"eV_against_the_top_on_the_structures_mesh": -0.48, "parting_C1–O2_Å": 2.63, "bonded": "C to 4 Ru; O to 2 Ru"}}, "at_the_top": {"bonds_to_the_slab_Å": {"C1–Ru(s)": [1.96, 2.02, 2.09, 2.11], "O2–Ru(s)": [1.94, 2.05]}, "bader_charge_e": -1.09, "bader_charges_e": {"C1": -0.44, "O2": -0.65}, "work_function_eV": {"the_layer_alone": 6.89, "with_it": 6.94}, "wavenumbers_cm-1": "384i 360 387 486 549 569", "to_the_nearest_spectators_Å": ["O2–O(l) 2.72", "C1–O(l) 2.90", "C1–O(l) 2.98"], "structure_Å": "C1 0.00 0.00 -0.48; O2 1.20 -0.44 1.02; Ru(s) -0.20 1.30 -1.93; Ru(s) 0.15 -1.52 -1.80; Ru(s) -2.03 -0.32 -0.85; Ru(s) 1.72 1.17 -0.14; Ru(s) 2.30 -1.38 -0.29; O(l) 0.79 -2.85 -0.19; O(l) -2.52 1.03 0.52; O(l) -2.19 -1.75 0.52"}}, "notes_on_the_results": {"doubts": ["C*, with the layer, moves an atom of the slab by about 1.37 Å, so it doesn't simply lie on the face as that was cut.", "The top, with the layer, moves an atom of the slab by about 0.76 Å, so it doesn't simply lie on the face as that was cut."]}, "run_times": ["a search for a fragment's layers with the learned potential PET-MAD (112 atoms): 3,385 s on 16 vCPUs (AMD EPYC).", "anneals by molecular dynamics, and relaxations with a learned potential, and not DFT (100 atoms): 160 s on one shared H100.", "relaxations with a learned potential, and not DFT (100 atoms): 2 s on one shared H100.", "rev-vdW-DF2 relaxation of a slab in our DFT code, 5 runs (100 atoms): 105 to 332 s each on 16 vCPUs (AMD EPYC, Intel Xeon).", "rev-vdW-DF2 single point on a slab in our DFT code, with a search for lower electronic states, 3 runs (100 to 102 atoms): 35 to 724 s each on 16 vCPUs (AMD EPYC, Intel Xeon).", "a search for a fragment's poses with the learned potential PET-MAD (82 atoms): 158 s on 16 vCPUs (AMD EPYC).", "a search for a step's saddles with the learned potential PET-MAD, 2 runs (82 to 102 atoms): 488 to 1,630 s each on 16 vCPUs (AMD EPYC, Intel Xeon).", "a search for a fragment's poses among spectators with the learned potential PET-MAD (102 atoms): 411 s on 16 vCPUs (AMD EPYC).", "rev-vdW-DF2 search for a saddle and its ends in our DFT code, with the learned potential PET-MAD choosing the steps (102 atoms): 1,415 s on 16 vCPUs (Intel Xeon).", "r²SCAN+rVV10 single point on a slab in our DFT code, with a search for lower electronic states, 2 runs (100 to 102 atoms): 363 to 598 s each on 16 vCPUs (AMD EPYC, Intel Xeon).", "optB88-vdW single point on a slab in our DFT code, with a search for lower electronic states, 2 runs (100 to 102 atoms): 121 to 151 s each on 16 vCPUs (AMD EPYC).", "RPBE single point on a slab in our DFT code, with a search for lower electronic states, 2 runs (100 to 102 atoms): 96 to 129 s each on 16 vCPUs (AMD EPYC, Intel Xeon).", "rev-vdW-DF2 force constants of an adsorbate by finite differences in our DFT code (102 atoms): 311 s on 16 vCPUs (Intel Xeon)."]}